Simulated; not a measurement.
{"material": "amorphous Zr₅₁Nb₄₉", "family": "amorphous metals", "design": {"base": "Zr", "second": "Nb", "second_percent": 49, "third": null, "third_percent": 0, "fourth": null, "fourth_percent": 0}, "nominal_atomic_percent": {"Nb": 49.0, "Zr": 51.0}, "method": "One cell of this glass, which learned potentials quenched from the melt and DFT then relaxed. One cell's values scatter about the glass's. So fast a quench leaves more disorder than a real glass has, and the composition may really crystallise or unmix. VASP then calculated the cells in r²SCAN at one k-point, without spin. A cell counts as relaxed if no force is over 0.15 eV/Å. For the moduli, our DFT code relaxed the atoms of this cell further, to a tolerance of 0.01 eV/Å, in r²SCAN at one k-point, at VASP's volume and with spin treated as in VASP. No atom moved by more than 0.09 Å. Our DFT code then relaxed the atoms again under each of six strains, at ±1%. A cell gives no moduli if an atom then moves by over 0.15 Å. One k-point is coarse for a metal, so a finer mesh could move the moduli either way. The moduli are Voigt's averages, an upper bound. Neighbours are counted within the mean of their solid-angle shells, and their means are over the atoms. The mean bond length averages each kind of bond's median. The formation energy is from the elements' crystals and molecules, whose runs had their own cutoff and k-meshes, with no correction.", "check_against_measurements": {"summary": "Against measurements on amorphous metals, this method's mean error, and its root-mean-square error in a change, were: density 3% high and 9% (31 cases); Young's modulus 9% low and 17% (58 cases, and 2 with no value). Over amorphous materials of all sorts, they were 1% high and 2% for 50 bond lengths, and 1% high and 13% for 53 coordination numbers. No formation energy or thermal conductivity was compared. Magnetisations were compared almost only for alloys rich in Fe, Co and Ni. The spins start parallel, so a dilute alloy can keep a moment here and really be no ferromagnet, as Co₄₅Y₅₅ did, with 0.12 T. Moduli for which DFT relaxed the atoms under strain, as here, weren't compared with measurements. In those that were, a learned potential proposed how the atoms shift, which relaxes them less fully, and so gives stiffer values. So this record's method is probably further below measured moduli, on average, than that comparison shows.", "properties": {"density": {"bar": "missed, with an error in a change of 9%, against a bar of 5.5% and 80% for predicting no change", "least_change_taken_as_resolved": "10%"}, "Young's modulus": {"bar": "unchecked", "least_change_taken_as_resolved": "22%"}}}, "atoms_in_the_cell": {"Nb": 50, "Zr": 52}, "density_g_per_cm3": 7.35, "youngs_modulus_gpa": 61.845, "mean_coordination": 12.706, "mean_bond_length_angstrom": 3.109, "formation_energy_ev_per_atom": 0.165, "bulk_modulus_gpa": 116.236, "shear_modulus_gpa": 21.91, "failures": [], "structure_from_the_learned_potential": {"cubic_cell_side_angstrom": 12.856, "positions_angstrom": {"Nb": [[6.861, 4.689, 6.404], [6.559, 3.678, 11.345], [4.341, 9.791, 9.866], [8.319, 0.368, 8.157], [3.408, 12.476, 9.86], [1.817, 2.55, 6.419], [3.25, 9.731, 1.889], [3.538, 1.053, 7.59], [12.502, 7.275, 0.631], [7.973, 10.845, 2.883], [7.005, 0.806, 0.507], [8.911, 8.243, 3.975], [0.148, 9.801, 6.069], [0.801, 10.044, 0.378], [8.158, 1.229, 10.911], [12.002, 5.429, 10.46], [5.724, 1.366, 9.422], [12.073, 1.711, 1.461], [11.603, 11.763, 1.114], [7.848, 3.299, 4.029], [3.909, 1.849, 2.135], [10.29, 7.615, 9.469], [11.52, 4.233, 0.257], [2.587, 11.05, 7.384], [10.681, 2.818, 3.66], [7.203, 5.894, 12.754], [9.309, 2.834, 6.367], [12.606, 2.758, 11.133], [12.163, 4.274, 5.627], [6.595, 8.896, 8.634], [1.446, 10.534, 10.407], [0.194, 7.859, 10.691], [3.012, 4.633, 2.341], [1.058, 12.552, 5.546], [7.804, 8.152, 1.378], [1.687, 5.284, 4.736], [4.799, 9.281, 6.527], [4.788, 6.844, 7.766], [7.038, 6.04, 3.399], [2.087, 8.062, 5.602], [7.776, 3.19, 8.72], [11.897, 1.631, 6.163], [10.489, 10.498, 4.339], [3.143, 10.427, 4.572], [5.956, 11.704, 4.871], [2.618, 5.295, 7.099], [10.381, 1.278, 12.376], [6.4, 1.211, 3.308], [1.299, 5.516, 12.741], [11.826, 0.009, 3.818]], "Zr": [[2.695, 8.191, 12.166], [5.866, 3.818, 1.673], [1.705, 2.644, 0.485], [7.919, 10.37, 6.068], [3.369, 11.504, 12.498], [8.694, 11.235, 12.746], [5.629, 11.771, 7.795], [9.457, 4.092, 10.975], [2.126, 5.654, 9.892], [5.049, 6.934, 10.735], [1.892, 7.397, 2.576], [2.314, 8.343, 8.545], [4.805, 6.847, 1.385], [1.743, 12.553, 2.156], [2.508, 2.48, 10.06], [6.334, 1.761, 6.396], [10.618, 2.062, 8.996], [7.782, 8.61, 11.246], [0.628, 0.08, 11.863], [8.737, 3.248, 1.011], [7.484, 6.056, 9.367], [10.042, 5.151, 7.923], [1.134, 2.328, 3.726], [5.142, 11.879, 2.091], [3.96, 4.505, 12.264], [9.336, 0.453, 2.251], [5.663, 9.542, 0.152], [0.202, 3.724, 8.326], [4.829, 4.024, 8.632], [4.45, 3.525, 4.8], [12.743, 4.86, 2.597], [4.585, 1.478, 12.15], [8.965, 10.444, 9.128], [10.547, 9.134, 1.705], [9.991, 6.849, 12.178], [10.78, 12.36, 10.277], [8.844, 0.352, 5.078], [6.368, 11.662, 10.827], [4.393, 6.575, 4.7], [0.631, 0.334, 8.556], [10.199, 8.467, 6.7], [9.582, 5.543, 5.039], [12.02, 7.426, 4.294], [5.868, 8.964, 3.584], [12.222, 9.912, 8.705], [12.736, 6.807, 7.482], [3.675, 0.524, 4.706], [11.172, 9.76, 11.627], [7.298, 7.357, 6.244], [0.424, 10.072, 3.272], [9.753, 5.918, 2.154], [10.874, 11.952, 6.961]]}}, "structure_relaxed_by_dft": {"cubic_cell_side_angstrom": 12.849, "positions_angstrom": {"Nb": [[7.017, 4.613, 6.434], [6.471, 3.679, 11.343], [4.495, 9.665, 9.924], [8.451, 0.461, 8.166], [3.359, 12.298, 9.786], [1.862, 2.516, 6.561], [3.269, 9.744, 1.853], [3.613, 0.93, 7.61], [12.462, 7.28, 0.554], [7.993, 10.818, 2.871], [7.012, 0.76, 0.552], [8.893, 8.166, 3.963], [0.118, 9.653, 5.991], [0.808, 10.1, 0.402], [8.195, 1.294, 10.975], [11.819, 5.411, 10.426], [5.809, 1.298, 9.458], [12.101, 1.72, 1.446], [11.657, 11.766, 1.258], [7.793, 3.306, 4.024], [3.987, 1.834, 2.132], [10.282, 7.616, 9.432], [11.566, 4.345, 0.195], [2.682, 11.027, 7.199], [10.686, 2.76, 3.663], [7.152, 5.943, 12.684], [9.327, 2.769, 6.336], [12.689, 2.783, 11.174], [12.191, 4.049, 5.65], [6.76, 8.805, 8.473], [1.265, 10.569, 10.51], [0.156, 7.882, 10.632], [3.131, 4.647, 2.461], [0.988, 12.502, 5.603], [7.86, 8.254, 1.316], [1.723, 5.214, 4.706], [4.763, 9.212, 6.532], [4.787, 6.764, 7.649], [7.019, 6.065, 3.235], [2.157, 7.984, 5.713], [7.772, 3.185, 8.737], [11.817, 1.511, 6.325], [10.44, 10.452, 4.345], [3.055, 10.404, 4.466], [5.577, 11.555, 5.012], [2.569, 5.438, 7.124], [10.386, 1.165, 12.343], [6.395, 1.2, 3.337], [1.341, 5.656, 12.806], [11.783, 12.848, 3.918]], "Zr": [[2.721, 8.279, 12.076], [5.919, 3.835, 1.654], [1.716, 2.717, 0.59], [7.833, 10.323, 5.972], [3.364, 11.627, 12.428], [8.696, 11.118, 12.723], [5.795, 11.705, 7.881], [9.334, 4.301, 11.118], [2.02, 5.639, 9.953], [4.939, 6.795, 10.608], [1.925, 7.403, 2.567], [2.333, 8.433, 8.589], [4.805, 6.918, 1.254], [1.731, 12.574, 2.24], [2.608, 2.436, 10.181], [6.323, 1.736, 6.472], [10.606, 2.337, 9.103], [7.474, 8.623, 11.081], [0.695, 0.191, 11.933], [8.791, 3.132, 1.065], [7.397, 6.002, 9.277], [9.993, 5.182, 7.844], [1.125, 2.328, 3.82], [5.138, 11.893, 2.149], [3.958, 4.535, 12.39], [9.36, 0.399, 2.239], [5.667, 9.653, 0.208], [0.271, 3.734, 8.358], [4.803, 3.922, 8.514], [4.484, 3.572, 4.922], [12.663, 4.831, 2.612], [4.659, 1.507, 12.14], [8.999, 10.563, 9.264], [10.627, 9.114, 1.754], [9.934, 7.24, 12.076], [10.994, 12.487, 10.048], [8.664, 0.262, 5.08], [6.348, 11.656, 10.828], [4.351, 6.593, 4.574], [0.703, 0.411, 8.631], [10.078, 8.387, 6.763], [9.631, 5.408, 4.856], [11.965, 7.374, 4.341], [5.864, 8.948, 3.497], [12.322, 9.96, 8.597], [12.684, 6.804, 7.536], [3.617, 0.608, 4.714], [11.28, 9.99, 11.619], [7.197, 7.282, 6.007], [0.42, 10.05, 3.27], [9.659, 5.865, 1.916], [10.787, 11.812, 6.908]]}}, "run_times": ["tight r²SCAN relaxation in our DFT code, 5 runs (98 to 102 atoms): 51 to 127 s each on 16 vCPUs (AMD EPYC, Intel Xeon).", "r²SCAN relaxations in our DFT code at a strain of each sign, 14 runs (98 to 102 atoms): 79 to 289 s each on 16 vCPUs (AMD EPYC, Intel Xeon)."]}